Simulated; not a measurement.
{"formula": "Cs3Np3SnSe8", "space_group": "R-3m", "property": "Mössbauer parameters", "of": {"nucleus": "119Sn"}, "method": {"name": "r²SCAN+rVV10", "program": "dft", "known_error": "In our tests its isomer shifts missed 27 measured ones by 0.12 mm/s on average, and its splittings were typically a quarter off, and too large for tin(II)."}, "notes": ["The parameters are for atoms at rest. Velocities are for the γ ray of 23.87 keV. The splitting has the sign of eQVzz, for the excited level's tabulated quadrupole moment Q of −132 mb (Stone, IAEA, INDC(NDS)-0833, 2021).", "The hyperfine field rests on the calculated magnetic order, leaves out its orbital and dipolar parts, and isn't given as a value. At Sb in Pd₂MnSb it was 15% too large (Phys. Rev. C 13, OSTI 7362589).", "The isomer shift is against CaSnO₃ or SnO₂, from the density at the nucleus by a straight line that is fitted to the measured shifts of 27 sites. How well it ranks similar crystals hasn't been tested.", "Spin–orbit coupling is left out, which can move the gradients at and beside Np and Sn. In our tests it moved some heavy elements' by next to nothing, and Bi's in Bi₂Se₃ by over half.", "The gradients are those of the magnetic state, whose order, uneven filling of the orbitals or slight distortion can give a site a gradient or an asymmetry that the structure's symmetry forbids.", "The remaining notes are on the crystal's structure and ground state.", "A partly filled 5f shell has several states in r²SCAN, and a calculation can end in one that is up to 0.1 eV per atom above the lowest, with another gap and another ranking of the magnetic orders.", "The ground state's moments on neptunium are the spins alone, without the orbital moments that spin–orbit coupling brings. The real moments on neptunium, and their order, may be quite different, or they may vanish.", "r²SCAN+rVV10 can give a metal moments that are too large, or that the real one lacks, and can choose the wrong order."], "caution": "The crystal's structure or ground state is in some doubt; see the notes after the results.", "values": {"sites": {"Sn": {"isomer_shift_mm_per_s": 2.77, "quadrupole_splitting_mm_per_s": 0.09, "Vzz_1e21_V_per_m2": -1.05, "asymmetry": 0, "Vzz_axis": "along c", "contact_hyperfine_field_T": null}}}, "structure": {"cell": {"a": 8.492, "c": 25.162}, "sites": [["Cs", "9d", 0.5, 0, 0.5], ["Np", "9e", 0.5, 0, 0], ["Sn", "3a", 0, 0, 0], ["Se", "6c", 0, 0, 0.2708], ["Se", "18h", 0.1686, 0.8314, 0.6059]], "relaxed_in": "r²SCAN+rVV10", "starting_structure": "a calculated one from the Alexandria database"}, "ground_state": {"method": "r²SCAN+rVV10", "program": "dft", "energy_above_hull_meV_per_atom": 32, "magnetic_order": "ferromagnetic", "kind_of_order_is_decided_in_this_method": false}, "notes_on_the_results": {"notes": ["At Sn the calculation gives a contact hyperfine field of −53.3 T, counted as positive along the crystal's net spin moment.", "By Löwdin's projections, Sn's valence shell holds 1.61 s and 1.82 p electrons, of which the p orbital along the axis of Vzz holds 0.62 electrons, and the two across it 0.60 each on average. These counts move charge from anions to cations, so they compare only between sites with like neighbours, and to about 0.03 electron. In our tests an imbalance of under 0.2 electron followed the gradient poorly. In a few test crystals an s electron was worth about +3.6 mm/s of shift, and a p electron −0.4.", "The remaining notes are on the crystal's structure and ground state.", "The magnetic order is undecided, since the lowest states are too close to rank with confidence.", "The ground state's Fermi level lies about 0.5 eV below a gap of about 0.7 eV, with 2 holes between them for every 15 atoms. r²SCAN puts the filled 5f levels of neptunium too high and the empty ones too low, which can close a gap, and then makes its magnetic order unreliable."]}, "run_times": {"this_property": ["r²SCAN+rVV10 single point with electric field gradients, 2 runs (15 atoms, spin-polarised): 1.9 min (200 k-points) and 3.8 min (432 k-points) on 16 vCPUs (Intel Xeon).", "r²SCAN+rVV10 single point (15 atoms, 256 k-points, spin-polarised): 98 s on 16 vCPUs (AMD EPYC).", "Together these used 1.9 vCPU-hours."]}}